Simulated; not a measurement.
{"formula": "Pu2Ni17", "space_group": "P6_3/mmc", "property": "magnetic ground state among collinear orders", "method": {"name": "r²SCAN", "program": "dft", "known_error": "On compounds of Ce, Yb and the actinides in our tests, it told rightly whether a magnet has a net moment or is an antiferromagnet in 29 of 41, and gave moments to 30 of 43 that have no magnetic order."}, "notes": ["The moments are spins alone, and a site's is that within a sphere whose radius is about 0.4 of its atom's shortest bond.", "A label such as Pu1 counts that element's sites, in the structure's order.", "The values with spin–orbit coupling rest on a further run, with no atom moved and the spins started along c. All the others leave it out. A small change in an actinide's spin doesn't show that the coupling matters little.", "The polarisation is averaged over about 0.1 eV.", "Moments that are too large can reverse the polarisation's sign, as they do in iron.", "A partly filled 5f shell has several states in r²SCAN, and a calculation can end in one that is up to 0.1 eV per atom above the lowest, with another gap and another ranking of the magnetic orders. In our tests, r²SCAN's volumes for metals with moments on plutonium ran from 6% too small to 10% too large.", "The moments on plutonium are the spins alone, without the orbital moment, which opposes the spin and is usually as large or larger. The real moments on plutonium, and their order, may be quite different, and in many such metals they vanish. With five 5f electrons plutonium's real moment is about 1 μB at most, and with six it is zero, so a larger spin here doesn't mean a larger real moment.", "In our tests r²SCAN made most magnetic metals' net moments too large, a few by over half. A weak moment can be several times too large, and even a large one may not be real.", "DFT can miss strong correlation in the 5f bands of plutonium, so the real states at the Fermi level may be quite different."], "caution": "Some of these results are doubtful; see the notes after them.", "structure": {"cell": {"a": 8.237, "c": 7.948}, "sites": [["Pu", "2b", 0, 0, 0.25], ["Pu", "2c", "1/3", "2/3", 0.25], ["Ni", "4f", "1/3", "2/3", 0.6029], ["Ni", "6g", 0.5, 0, 0], ["Ni", "12j", 0.3698, 0.0425, 0.25], ["Ni", "12k", 0.1658, 0.3316, 0.0199]], "relaxed_in": "r²SCAN", "starting_structure": "a calculated one from the Materials Project"}, "values": {"magnetic_order": "ferrimagnetic", "kind_of_order_is_decided_in_this_method": true, "net_moment_μB_per_formula_unit": 1.15, "magnetisation_T": 0.057, "site_moments_μB": {"Pu1": 4.67, "Pu2": 4.66, "Ni1": -0.62, "Ni2": -0.64, "Ni3": -0.59, "Ni4": -0.62}, "spin_polarisation_at_fermi_level_percent": 75, "with_spin_orbit": {"sizes_of_spin_moments_μB": {"Pu": 4.4, "Ni": 0.59}, "net_spin_moment_μB_per_formula_unit": 0.93}, "without_it_on_the_same_k_points": {"sizes_of_spin_moments_μB": {"Pu": 4.67, "Ni": 0.6}, "net_spin_moment_μB_per_formula_unit": 1.33}, "list_of_orders": [{"order": "parallel spins on Pu1 and Pu2 with Ni1, Ni2, Ni3 and Ni4 opposed", "energy_meV_per_magnetic_atom": -14.4}, {"order": "spins opposed in none of the Pu1–Pu1 pairs at 3.97 Å and all of the Pu1–Pu2 pairs at 4.76 Å", "energy_meV_per_magnetic_atom": -10.2}, {"order": "spins opposed in all of the Pu1–Pu1 pairs at 3.97 Å and all of the Pu1–Pu2 pairs at 4.76 Å", "energy_meV_per_magnetic_atom": -6.5}, {"order": "parallel spins", "energy_meV_per_magnetic_atom": 0}]}, "ground_state": {"method": "r²SCAN", "program": "dft", "energy_above_hull_meV_per_atom": 32}, "notes_on_the_results": {"notes": ["By their coarse meshes of k-points, the list's energies can be several meV off.", "Spins are parallel out to 2.69 Å, and opposed in all of the Ni1–Pu2 pairs at 2.80 Å and in all of the Ni3–Pu1 pairs at 2.89 Å.", "This is the lowest state found from 15 collinear starts. The list's distances and energies, per Pu or Ni atom, are from rougher runs with fewer k-points, on the structure relaxed from parallel spins. With the two compared states relaxed and with the full k-points, the best other state whose large spins aren't parallel lies 4.8 meV per Pu or Ni atom higher. The list leaves out further states, from −6.4 up."]}}